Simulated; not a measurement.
{"formula": "Ag2HgI4", "space_group": "P-42m", "property": "point defect", "of": {"defect": "Sr on Ag's site"}, "method": {"name": "r²SCAN+rVV10 supercell at one k-point, searched from several starting structures in PBEsol, corrected for its size, and set against HSE06's band edges", "program": "VASP 6.6.1, with our DFT code for the band edges and the permittivity, and pydefect 0.10.1 for the correction"}, "notes": ["Charges from +1 to −1 were calculated, in a supercell of 56 atoms whose images lie 12.7 Å apart. There, at one mean-value k-point, away from Γ, VASP relaxed ten defect structures with PBEsol, and then, with r²SCAN+rVV10, the best at each charge that the defect held. A relaxation stops, often at its first step in the second functional, once it is predicted to gain under 4 meV more in the first or 8 meV in the second, and that gain is counted. One that runs out of steps may have up to 50 meV left. The size correction (after Kumagai and Oba) uses a static permittivity of 8.7 to 9.2 by axis.", "The remaining notes are on the crystal's structure and ground state.", "r²SCAN+rVV10 puts Cu's and Ag's filled d levels too high, so such a compound's gap is typically 1 to 2 eV too narrow, and can close.", "With spin–orbit coupling a gap in r²SCAN+rVV10 is usually too narrow, so it needn't be nearer the real one than the gap without."], "caution": "Some of these results are doubtful; see the notes after them.", "values": {"host_band_gap_eV": 2.03, "stable_charges": [1, 0, -1], "transition_levels": [{"charges": "+1/0", "above_valence_band_eV": 1.15, "below_conduction_band_eV": 0.88}, {"charges": "0/-1", "above_valence_band_eV": 1.4, "below_conduction_band_eV": 0.63}], "formation_energy_with_fermi_level_at_valence_band_top_eV": {"+1": 0.17, "0": 1.32, "-1": 2.72}, "formation_energy_with_fermi_level_in_mid_gap_eV": 1.18, "growth_for_these_energies": {"chemical_potentials_from_elements_at_0_K_eV": {"Sr": -5.02, "Ag": -0.13}, "in_equilibrium_with": ["the phases into which the crystal would decompose, in its place", "solid AgI from the Materials Project", "solid HgI₂ from the Materials Project", "solid HgI from the Materials Project", "solid SrI₂ from the Materials Project"]}, "unpaired_electrons": {"+1": 0, "0": 1, "-1": 0}, "capture_of_a_carrier": {"charge_before": 0, "captures": "hole", "zero_phonon_line_eV": 1.15, "relaxation_energy_eV": 0.34, "mean_phonon_energy_meV": null, "huang_rhys_factor": null, "classical_barrier_to_nonradiative_capture_eV": null, "emission_peak_if_radiative_eV": 0.81, "emission_width_at_300_K_eV": 0.31}}, "structure": {"cell": {"a": 6.369, "c": 6.322}, "sites": [["Ag", "2e", 0.5, 0, 0], ["Hg", "1b", 0.5, 0.5, 0.5], ["I", "4n", 0.2319, 0.2319, 0.2668]], "relaxed_in": "r²SCAN+rVV10", "starting_structure": "a calculated one from the Materials Project"}, "ground_state": {"method": "r²SCAN+rVV10", "program": "our DFT code", "energy_above_hull_meV_per_atom": 9, "magnetic_order": "none"}, "notes_on_the_results": {"notes": ["Aligned by the mean electrostatic potential, HSE06's valence-band top lies 0.41 eV below r²SCAN+rVV10's, and its conduction-band bottom 0.28 eV above r²SCAN+rVV10's, whose gap is 1.34 eV with the supercell's settings. These values leave out spin–orbit coupling, which narrows the ground state's gap by 0.22 eV. Unless it is said below, a deep level stays put while those edges move, so its depth changes by that edge's shift.", "At a charge of +1, it has 4 I at 3.14 Å, where Ag had 4 I at 2.82 Å. At a charge of 0, with one unpaired electron and 46% of the atoms' spin on one Hg and one I, it has 6 I at 3.16 to 3.45 Å and 1 Ag at 3.39 Å, where Ag had 4 I at 2.82 Å (of which 1 I is now 5.08 Å away), and lies 2.6 Å off the site, and one Hg atom has moved 2.2 Å off its site. At a charge of −1, it has 6 I at 3.12 to 3.71 Å, 1 Hg at 3.28 Å and 1 Ag at 3.43 Å, where Ag had 4 I at 2.82 Å (of which 1 I is now 5.08 Å away), and lies 2.6 Å off the site, and one Hg atom has moved 1.9 Å off its site.", "By these energies the crystal can't form from I₂ at 1000 K and 1 bar (−1.06 eV for I), so, of the growths that its competing phases allow, the one that needs the least of that gas is taken, whether or not it is the best. These energies put the crystal 9 meV per atom above its competing phases of other formulas, which is within the functional's error, so it is taken as level with them, which narrows the chemical potentials' range or fixes them.", "At a charge of 0 the defect can capture a hole from the valence-band top, which frees 1.15 eV. The atoms then rearrange, by 43.2 amu^½ Å in mass-weighted distance, and give 0.34 eV to phonons, so the emission peaks at 0.81 eV. Of that relaxation, 0.03 eV is the correction for the cell's size, mostly for the ions' polarisation beyond it. The motion and its forces are only those within the cell. An atom moves by 1.5 Å or more, so that distance is too long if a like site lies nearer. By the forces that set off that motion, the phonons' mean energy is 9 meV, and so the Huang–Rhys factor is 37. That makes the band 0.13 eV wide at half its height in the cold, and 0.31 eV at 300 K. The two states' parabolas cross 0.48 eV up, which is the classical barrier to capture without light. Any error in HSE06's gap passes into these energies. One pair of parabolas doesn't describe so long a move, so the phonons' energy, the Huang–Rhys factor and the barrier can't be trusted. In our tests in GaN, this method's emission peaks were 0.15 to 0.9 eV too low.", "At a charge of −1 at least one starting structure didn't settle, or rearranged the whole cell, and is left out.", "At a charge of 0 and −1 it has moved so far that it is really an interstitial beside a vacancy. Only the nearest neighbours are listed, so longer bonds may be left out.", "Another form of this crystal is 4 meV per atom lower, so this one may be unstable to a distortion that this supercell can't hold."], "on_the_method": {"known_error": "Twenty donors' levels were 0.15 eV from measured ones on average, but the seven deeper than 0.1 eV were 0.4 off and the worst 1.4; formation energies were 0.5 eV off for Schottky and Frenkel pairs, nearly all in halides, and a like calculation of neutral oxygen vacancies was 0.8 eV off."}}, "run_times": {"this_property": ["Our DFT code, r²SCAN single point, 2 runs (7 atoms): 8 s (36 k-points) and 16 s (150 k-points) on 4 vCPUs (AMD EPYC).", "Our DFT code, r²SCAN single point with band energies, 2 runs (7 atoms, 36 k-points): 8 s (bands at 3 k-points) and 19 s (bands at 46 k-points) on 4 vCPUs (AMD EPYC).", "Our DFT code, HSE06 single point with band energies (7 atoms, 54 k-points, bands at 2 k-points): 78 s on 16 vCPUs (Intel Xeon).", "Our DFT code, r²SCAN single point with band energies (7 atoms, 5×5×5 k-mesh, bands at 4 k-points): 14 s on 4 vCPUs (Intel Xeon).", "Our DFT code, r²SCAN DFPT Γ-point phonons, permittivity and Born charges with their ground state (7 atoms, 5×5×5 k-mesh, further k-points of its own for the field's response): 60 s on 16 vCPUs (Intel Xeon).", "pydefect, finite-size charge corrections, 11 runs: 2 to 3 s each on 4 vCPUs, summing to 24 s.", "Its runs, timed or not, include those on the perfect crystal, and any on an element, but not those behind its hull of competing phases."]}}